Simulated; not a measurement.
{"formula": "Li2NiMn3O8", "space_group": "P4_332", "property": "band gap and magnetic moments under pressure", "method": {"name": "r²SCAN+U (U = 2.4 eV on Ni and 1.7 eV on Mn), from cells of slightly less and more volume with the shape and atoms relaxed, at 0 K", "program": "dft", "known_error": "In our tests of r²SCAN on nine mostly stiff crystals without moments, the gap's dE/d ln V was on average 1.0 eV from the measured one and its dE/dP 7 meV per GPa, though a soft crystal's error per GPa can be many times that, and those tests say nothing of a magnet's slopes."}, "notes": ["The remaining notes are on the crystal's structure and ground state.", "In our tests on oxides, the gap in r²SCAN with a U missed measured ones by 0.5 eV on average, and was about as often too wide as too narrow.", "r²SCAN+U can choose the wrong magnetic order, or give one to a crystal that really has none."], "caution": "Some of these results are doubtful; see the notes after them.", "structure": {"cell": {"a": 8.17}, "sites": [["Li", "8c", 0.5036, 0.5036, 0.5036], ["Ni", "4a", 0.125, 0.125, 0.125], ["Mn", "12d", 0.125, 0.6207, 0.6293], ["O", "8c", 0.3655, 0.3655, 0.3655], ["O", "24e", 0.1, 0.8745, 0.1073]], "relaxed_in": "r²SCAN+U (U = 2.4 eV on Ni and 1.7 eV on Mn)", "starting_structure": "a calculated one from the Materials Project"}, "values": {"gap_slope_with_pressure_meV_per_GPa": 5.2, "gap_slope_with_log_volume_eV": -0.72, "least_direct_gap_slope_with_log_volume_eV": -0.89, "log_moment_slope_with_log_volume": 0.43, "hydrostatic_bulk_modulus_GPa": 138}, "ground_state": {"method": "r²SCAN+U", "program": "dft", "energy_above_hull_meV_per_atom": 0, "band_gap_eV": 2.05, "magnetic_order": "ferrimagnetic"}, "notes_on_the_results": {"notes": ["With 2% less and more volume (steps of 0.02 in ln V), and the shape and atoms relaxed, in the same magnetic order, the pressure changes by +2.89 and −2.64 GPa, which is a bulk modulus of 138 GPa.", "The r²SCAN+U gap changes by +15 meV when squeezed and by −14 meV when stretched, so dE/d ln V is −0.72 eV and dE/dP is 5.2 meV per GPa.", "The least direct gap changes by +18 meV when squeezed and by −18 meV when stretched, so its dE/d ln V is −0.89 eV and its dE/dP is 6.5 meV per GPa.", "The integral of the spin density's size, which is 0.82 μB per atom, changes by −0.84% when squeezed and by +0.87% when stretched, so d ln m/d ln V is 0.43. The net moment doesn't change.", "A slope of under 1 eV in the volume is within the method's error, so even its sign is unsure."]}, "run_times": {"this_property": ["r²SCAN+U relaxation in a fixed cell, 3 runs (56 atoms, 5×5×5 k-mesh, spin-polarised): from 89 s (2 steps) to 1.9 min (5 steps) on 16 vCPUs (Intel Xeon), summing to 5.3 min.", "r²SCAN+U single point with band energies, 3 runs (56 atoms, 5×5×5 k-mesh, spin-polarised): from 33 s (bands at 10 k-points) to 89 s (bands at 11 k-points) on 16 vCPUs, summing to 3.1 min.", "Together these used 2.3 vCPU-hours."]}}